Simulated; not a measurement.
{"film": "Mo", "face": "Mo(110)", "precursor": "MoCp2Cl2", "co_reactants": ["O2", "H2"], "abbreviations": {"CpH": "cyclopentadiene, C5H6", "Cp": "cyclopentadienyl, C5H5"}, "about": "A calculated cycle of thermal atomic layer deposition (ALD), in growth on one face of the film itself, so it says nothing of nucleation on another material. Its values are calculated, and use a measurement only where they say so. The precursor and the process may never have been tried, and volatility wasn't calculated. * marks an adsorbed species, (g) a gas and (s) a solid. Formulas show which atoms are joined, and no multiple bonds.", "caveat": "In rev-vdW-DF2's tests of this slab with Cl, CO and an adatom, a finer k-mesh than the energies' moved an energy of adsorption by up to 0.03 eV (1.5%), a wider cell (where the site was the same) by 0.02 eV (0.8%), and more held layers by 0.02 eV (0.9%), where the percentages are of those energies' mean size. ", "series": ["Thermal ALD on Mo(110) with O2 and then H2, in which the metal's precursor changes", "Thermal ALD on Mo(110) from MoCp2Cl2, in which the co-reactant changes", "Thermal ALD from MoCp2Cl2 and O2 and then H2, in which the film or its face changes"], "conditions": "MoCp2Cl2 at 10 Pa for 2 s, then O2 at 100 Pa for 10 s, then H2 at 100 Pa for 10 s, each followed by 5 s in vacuum.", "method": {"slab": "The slab was cut from the crystal at rev-vdW-DF2's lattice (a = 3.149 Å), and is 6.7 Å thick, with its lowest 50% of atoms held.", "dft": "Plane-wave PAW DFT in our DFT code. Each adsorbed fragment and each step was calculated alone on a slab about 11 to 14 Å wide. Learned potentials proposed poses and paths, and rev-vdW-DF2 gave the structures and the adsorbates' harmonic vibrations. r²SCAN+rVV10, optB88-vdW and RPBE are single points on those. optB88-vdW is close kin to rev-vdW-DF2, so their agreement shows little. RPBE has no dispersion, and can leave a molecule unbound on those structures, which acts as a false barrier to its landing, so its kinetics means little for bulky precursors.", "network": "The steps were listed by rule: the loss of each ligand, the scissions of small fragments, chosen transfers of H and of ligands, and the ways to volatile products. A step outside that list may be faster. A metal complex or silane that any of our cycles doses is taken only in the pose in which it lands, even where a step makes it on the face. Some have a form that is lower by 0.2 to about 2 eV, so such a step can be far too slow. A larger ligand breaks down only by the one or two routes that a rough search with the learned potential PET-MAD found easiest, and takes H in one order. That choice matters: for one Ru precursor, adding other cycles' carbon fragments cut the growth 7 to 600 times, and the precursor's own deposition thousands of times.", "rates": "Harmonic transition-state theory, on the adsorbates' own modes less a saddle's lowest, with those under 50 cm⁻¹ raised to that, and ideal gases with their full entropy. There's no tunnelling, and equivalent paths count once. Diffusion and a molecule's landing in its adsorbed state are assumed to have no barrier. An atom joins or leaves a solid, with no barrier, as a bare adatom. On a flat face a lone one usually lies well above the solid, so the last ligand may leave more easily at a real step or island. A metal atom can also do so with one of the face's O, as at a kink, and in a further run with one halogen. Either can give etching, which may or may not be real. Where DFT's layers of a compound film's own elements, or of Al or Zn, gather into islands, atoms also pass straight between those and the solids, which can speed etching as well as growth, though a step's values are a lone adatom's. Other atoms first have to leave theirs.", "simulation": "Our own mean-field rate equations, with 15 sites a nm² and nothing fitted to measurements, ran from the clean face for up to 100 cycles. Residues can go on building up for thousands, so even a growth that isn't marked as still changing may later fall, or stop. By-products never return, one with a metal, Si or B but no C or H leaves no faster than its vapour pressure in that functional allows (where it isn't also a reactant, and the calculated solids and 100 Pa of O2 can make it up; RPBE's is often many powers of ten above the others', and can give false etching), and the face keeps its structure. In a cycle, residues stay on top and block the face, and a solid that their chemical potentials favour is only noted. The precursor was also run by itself, on the steps that all its cycles on this face share, and once more with its metal's carbides, nitrides, oxides and phosphides free to grow and one atomic layer of the film within reach. Any carbon of its own can also become graphite, with no barrier, in a third such run, and in no other. In those three its own O, and its N except on a nitride, are crowded as its other fragments are. No other solid has a surface of its own, so the model can miss the growth of an oxide that ends a real window. The cycles ended sooner only where they repeated exactly, or were very slow to integrate. Any others are marked as still changing if their deposit varied by over 5% plus 0.005 atoms a nm² in the last 30, unless they swing. A swing's mean can depend on the time steps. Bare foreign adatoms that are under 1e-20 a site name no solid, unless the face also holds islands of them, or bare carbon chains.", "crowding": "A fragment's binding weakens as in DFT's layers of it, or of one with the same two or more atoms other than H, and steeply beyond the densest, which a small cell can make too sharp for a large ligand. Any other, and NH3, is raised by the layer's spreading pressure times its van der Waals footprint, and if it's volatile by at most its binding. Any attraction in DFT's layers is left out, unless single atoms gather into islands. A gas with a calculated vapour pressure counts as volatile above 1e-4 Pa, a sharp switch that can itself start or stop the growth. Only this cycle's own layers lend their curves, so another cycle on this face may crowd the same fragment differently. A molecule that may lie on top of the layer takes almost no room, so one that evaporates slowly can pile up past a layer. A metal complex's saddle is raised as its reactants are, and any other by the mean of its two sides. There are no hydrogen bonds between unlike species, so NH3 and H2O are hindered too much. In 5678 of our rev-vdW-DF2 calculations of a fragment or a saddle in a layer of another, made after this rule was chosen, the mean rise was 0.52 eV, and 0.80 eV by this rule, whose mean error was 0.50 eV (77% of the rises' mean size). 40% of those layers were of O, CO, Cl or F, and 75% on pure metals. A full layer can jam, since a step's products need their whole size in it, which can give a false lack of growth. Growth can be very sensitive to those sizes: making one residue 7% smaller cut one cycle's a hundredfold, and giving fragments that differ only in H their own sizes, in place of one, moved some onsets by over 200 K, in several functionals alike. The model also assumes that H crowds only H, that bare metal atoms crowd only each other, that a co-reactant's own O, N, halogen, Si, B, Al or Zn species crowd only each other (but for O beside a halide or oxide precursor), and that all the rest crowd each other. In DFT's layers those groups do crowd each other. The assumption stands in for a real layer's defects and for reactions on top of it, so the groups' amounts can add up to more than a real face holds. One further run has a single group. Where a layer was calculated in two cells, and its lone fragment binds more strongly in the wider one than in the narrower, that gain is left out, as is any smaller repulsion."}, "checks_against_measurements": ["This model missed our pass mark against published processes (70% of each outcome right, and temperatures within 50 K, better than guessing their median and 75% in order). So did an earlier version, whose cases guided its changes. It ran at its own doses, on flat faces, and is fitted to no case, but wasn't built blind to any. Growth counted, self-limited or not, at any temperature that the paper tried, unless one foreign solid stayed favoured. The figures are rev-vdW-DF2's. Its new cases are too few for a pass. Of 6 processes that grew the metal, it grew it in 3, but all of those are just old cases with one more dose. In 6 that grew an oxide or a nitride, it grew no metal, but nothing else either. For 7 precursors, its temperatures of decomposition were a mean 219 K from the published ones (42% of the absolute temperature; +162 K with its sign), or 120 K (23%; +40 K) if their carbon can become graphite, against 85 K for guessing their median. Many of the published ones are only upper bounds, and one is disputed. On the old cases, which are no test of the changes, it grew the metal in 19 of the 24 that did (RPBE in 4, and rev-vdW-DF2 in 2 if every adsorbate crowds every other), and wrongly in 3 of the 11 that didn't. It was off by 78 K (16%; +58 K) in 18 lowest reported temperatures of growth, against 47 K for guessing, and by 267 K (50%; +255 K) in 8 of decomposition, or 126 K (24%; +37 K) with graphite, against 86 K. Temperatures outside 50 to 650 °C count as those ends, and without graphite 9 of the 15 precursors didn't decompose below 650 °C. Most of the processes that grew the metal burn the ligands of Ru, Rh or Ir, and none confirms the model's growth from a chloride, or of a silicide or an aluminide.", "Against the tabulated enthalpies of 26 whole reactions of 12 precursors (halides, carbonyls and RuO₄), for each molecule of precursor, the mean absolute error was 1.57 eV (47% of the mean size) in rev-vdW-DF2, 1.59 (47%) in r²SCAN+rVV10, 1.94 (57%) in optB88-vdW and 1.76 (52%) in RPBE. Every one was too far uphill in every method, so the methods' spread doesn't show this error. VASP repeated three of them in all but RPBE, and was a further 0.05 to 0.36 eV uphill (2% to 13% of the error). In rev-vdW-DF2, 93 differences between them of over 0.3 eV (5.1 on average) were 15% off, and 95% had the right sign. So rev-vdW-DF2 missed our pass mark (0.5 eV and 15%). For 3 that burn two precursors' ligands, the mean absolute error was 5.53 eV (8.9% of the mean size) in rev-vdW-DF2, 4.46 (7.1%) in r²SCAN+rVV10, 5.67 (9.1%) in optB88-vdW and 4.88 (7.8%) in RPBE. So rev-vdW-DF2 missed our pass mark (the same).", "Against 15 barriers of small molecules on Ru, Rh, Ir and NiAl, derived from measurements (three are those of functionals that match molecular beams, one of them RPBE), the mean absolute error was 0.41 eV (46% of the mean size) in rev-vdW-DF2, 0.50 (55%) in r²SCAN+rVV10, 0.35 (39%) in optB88-vdW and 0.16 (18%) in RPBE. On average rev-vdW-DF2 put the 7 from the gas 0.56 eV (77%) too low, the 5 splittings on the surface 0.29 eV (31%) too low and the 3 recombinations 0.28 eV (22%) too high. In rev-vdW-DF2, 29 differences between them of over 0.2 eV (0.87 on average) were 58% off, and 86% had the right sign. So rev-vdW-DF2 missed our pass mark (0.2 eV and 25%, with differences under 50% off and 85% right in sign). RPBE met it. Trends between faces are barely tested. No measured case had a halogen, a precursor or a large ligand, or was on Mo or a silicide.", "Against 9 binding energies of H, O and small molecules on Ru, Rh and Ir, derived from measurements, the mean absolute error was 0.33 eV (29% of the mean size) in rev-vdW-DF2, 0.49 (43%) in r²SCAN+rVV10, 0.33 (29%) in optB88-vdW and 0.29 (25%) in RPBE. In rev-vdW-DF2, all of them were too strong. RPBE's error is mostly that of NH₃ and two alkanes, which it binds too weakly or not at all. In rev-vdW-DF2, 7 differences between them of over 0.2 eV (0.61 on average) were 25% off, and 100% had the right sign. So rev-vdW-DF2 missed our pass mark (0.2 eV and 25%, with differences under 50% off and 85% right in sign). Trends between faces are barely tested. No measured case had a halogen, a precursor or a large ligand, or was on Mo or a compound."], "this_network": {"fragments": 97, "steps": {"with a saddle": 157, "with no saddle on their lowest proposed path": 4, "with an estimated top": 11, "dropped, since a fragment of theirs falls apart by itself": 2, "left out for want of a value": 1}, "layers": 13, "left_out": ["MoCl* + H* → Mo* + HCl*"]}, "how_steps_are_given": "Each functional's list is the reaction energy and the barrier (electronic, in eV), and log10 of the rate constant per second at 200, 300 and 400 °C. All are for the bare face, and count from reactants that lie apart, so crowding changes them. A rate is the constant times each reactant's coverage, and a landing's is for one site at its dose's pressure. The bonds and the prefactor are rev-vdW-DF2's, and the prefactor goes with the electronic barrier at 300 °C. The lists of fastest steps rank only scissions, chosen transfers and desorption, and not additions or most other reverse steps, which may be faster.", "cycle": {"simulation": "rev-vdW-DF2's at 575 °C", "outcome": "self-limited growth", "its last cycle's balance for each Mo atom, to two figures, without traces but with side reactions, which an endless supply of gas can make huge": "1.3 MoCp2Cl2(g) + 8 O2(g) → Mo(s) + 0.26 MoO2Cl2(g) + 0.94 Cl2(g) + 13 CO(g) + 4.1 H2(g) + 0.072 HCl(g) + 2.4 H2O(g)", "doubt": "For its gases to leave at 575 °C, the model's crowding has to weaken their binding: Cl2's by at least 3.1 eV and MoO2Cl2's by at least 1.8 eV. On a real face they may stay, or react in another way.", "route": "One closed route along that cycle's net flows, for one unit of Mo. Others run beside it, so its net reaction needn't be the balance. On balance this route takes up no H2.", "net": {"reaction": "MoCp2Cl2(g) + 5 O2(g) → Mo(s) + Cl2(g) + 10 CO(g) + 5 H2(g)", "electronic energy, and free energy at 200, 300 and 400 °C with each gas at 1 bar, in eV": {"rev-vdW-DF2": [-5.81, -14.33, -15.82, -17.31], "r²SCAN+rVV10": [-4.37, -12.89, -14.38, -15.87], "optB88-vdW": [-6.48, -15.0, -16.48, -17.97], "RPBE": [-7.17, -15.69, -17.18, -18.67]}, "agreement": "The functionals agree on the sign at 300 °C, where they differ by up to 2.80 eV, or 18% of its mean size.", "by_other_methods": {"about": "Enthalpy at 298 K, partly from measurement. The gases and the solid's free atoms are in each method, in Gaussians, with rev-vdW-DF2's vibrations. The atoms condense by their elements' measured enthalpies of sublimation (CRC Handbook, 2000), and a compound forms from its elements in rev-vdW-DF2. It has no spin–orbit coupling, whose lowering of a heavy atom would put deposition further downhill. No rate or simulation uses it. Against the tabulated enthalpies of 12 reductions of gaseous halides and oxides by H₂, the mean absolute error was 0.46 eV (20% of the mean size) in ωB97M-V, 0.55 (23%) in ωB97M(2) and 0.35 (15%) in CCSD(T). So ωB97M-V missed our pass mark (0.5 eV and 15%). On the 26 reactions by which the slabs' methods were checked, the mean absolute error was 0.72 eV (21% of the mean size) in ωB97M-V, 0.85 (25%) in ωB97M(2) and 0.32 (9.4%) in CCSD(T). On the 3 that burn ligands, the mean absolute error was 1.68 eV (2.7% of the mean size) in ωB97M-V, 1.68 (2.7%) in ωB97M(2) and 0.32 (2.1%) in CCSD(T) (on the 1 that gave a value). No scored case had Rh or Ir.", "enthalpy_at_25_°C_eV": {"CCSD(T)": -11.69, "ωB97M-V": -11.16, "ωB97M(2)": -10.61}}}, "doses": [{"dose": "MoCp2Cl2", "sum": "MoCp2Cl2(g) + 10 O* → Mo(s) + 10 CO(g) + 5 H2(g) + 2 Cl*", "steps": [{"step": "MoCp2Cl2(g) → MoCp2Cl2*", "rev-vdW-DF2": [-3.28, 0.0, 3.7, 3.6, 3.6], "r²SCAN+rVV10": [-3.61, 0.0, 3.7, 3.6, 3.6], "optB88-vdW": [-3.09, 0.0, 3.7, 3.6, 3.6], "RPBE": [-0.93, 0.0, 3.7, 3.6, 3.6]}, {"step": "MoCp2Cl2* → MoCpCl2* + (Cp)*", "note": "Its top isn't a converged saddle, but is held where a learned potential's was. In DFT further bonds parted beyond its top.", "rev-vdW-DF2": [-2.91, 0.1, 11.6, 11.8, 12.0], "r²SCAN+rVV10": [-3.16, 0.11, 11.6, 11.8, 11.9], "optB88-vdW": [-2.91, 0.08, 11.9, 12.0, 12.2], "RPBE": [-2.74, 0.1, 11.7, 11.9, 12.0], "log10_prefactor": 12.7}, {"step": "MoCpCl2* → MoCpCl* + Cl*", "rev-vdW-DF2": [-0.79, 0.2, 10.0, 10.3, 10.6], "r²SCAN+rVV10": [-0.75, 0.24, 9.6, 10.0, 10.3], "optB88-vdW": [-0.67, 0.22, 9.8, 10.1, 10.4], "RPBE": [-0.52, 0.19, 10.1, 10.4, 10.6], "bonds_at_the_saddle": "Mo–Cl 2.58 Å", "log10_prefactor": 12.1}, {"step": "MoCpCl* → Mo(Cp)* + Cl*", "rev-vdW-DF2": [0.06, 0.4, 8.8, 9.6, 10.1], "r²SCAN+rVV10": [0.05, 0.4, 8.8, 9.6, 10.1], "optB88-vdW": [0.07, 0.39, 8.9, 9.6, 10.2], "RPBE": [0.13, 0.43, 8.5, 9.3, 9.9], "bonds_at_the_saddle": "Mo–Cl 2.95 Å", "log10_prefactor": 13.1}, {"step": "Mo(Cp)* → Mo* + (Cp)*", "rev-vdW-DF2": [-0.03, 0.15, 11.0, 11.3, 11.5], "r²SCAN+rVV10": [-0.05, 0.18, 10.7, 11.1, 11.3], "optB88-vdW": [-0.07, 0.11, 11.4, 11.7, 11.9], "RPBE": [-0.12, 0.11, 11.4, 11.6, 11.8], "bonds_at_the_saddle": "Mo–C 3.27 Å", "log10_prefactor": 12.6}, {"step": "(Cp)* → CHCHCHCHCH*", "times": "2", "rev-vdW-DF2": [-0.53, 0.63, 6.7, 7.8, 8.6], "r²SCAN+rVV10": [-0.61, 0.65, 6.6, 7.7, 8.5], "optB88-vdW": [-0.52, 0.66, 6.4, 7.6, 8.4], "RPBE": [-0.46, 0.69, 6.2, 7.4, 8.2], "bonds_at_the_saddle": "C–C 2.00 Å", "log10_prefactor": 13.4}, {"step": "CHCHCHCHCH* → CHCHCCHCH* + H*", "times": "2", "rev-vdW-DF2": [-0.44, 0.43, 10.5, 11.0, 11.4], "r²SCAN+rVV10": [-0.53, 0.4, 10.7, 11.2, 11.6], "optB88-vdW": [-0.42, 0.48, 9.9, 10.5, 11.0], "RPBE": [-0.38, 0.49, 9.8, 10.5, 10.9], "bonds_at_the_saddle": "C–H 1.54 Å", "log10_prefactor": 14.8}, {"step": "CHCHCCHCH* → CHCHC* + C2H2*", "times": "2", "rev-vdW-DF2": [-0.74, 0.59, 7.0, 8.1, 8.9], "r²SCAN+rVV10": [-0.89, 0.61, 6.8, 7.9, 8.7], "optB88-vdW": [-0.68, 0.65, 6.4, 7.6, 8.4], "RPBE": [-0.75, 0.61, 6.9, 8.0, 8.8], "bonds_at_the_saddle": "C–C 1.98 Å", "log10_prefactor": 13.3}, {"step": "CHCHC* → CHC* + CH*", "times": "2", "rev-vdW-DF2": [-0.91, 0.38, 9.2, 9.9, 10.3], "r²SCAN+rVV10": [-1.03, 0.37, 9.4, 10.0, 10.4], "optB88-vdW": [-0.91, 0.4, 9.0, 9.7, 10.2], "RPBE": [-0.94, 0.39, 9.2, 9.8, 10.3], "bonds_at_the_saddle": "C–C 1.86 Å", "log10_prefactor": 13.2}, {"step": "C2H2* → CHC* + H*", "times": "2", "rev-vdW-DF2": [-0.03, 1.07, 3.5, 5.3, 6.5], "r²SCAN+rVV10": [-0.08, 1.12, 3.0, 4.8, 6.1], "optB88-vdW": [-0.01, 1.1, 3.2, 5.0, 6.3], "RPBE": [0.01, 1.12, 3.0, 4.9, 6.2], "bonds_at_the_saddle": "C–H 1.69 Å", "log10_prefactor": 14.7}, {"step": "CHC* → C2* + H*", "times": "4", "rev-vdW-DF2": [-0.15, 1.0, 3.8, 5.5, 6.6], "r²SCAN+rVV10": [-0.21, 1.02, 3.6, 5.3, 6.5], "optB88-vdW": [-0.14, 1.05, 3.3, 5.1, 6.3], "RPBE": [-0.1, 1.05, 3.3, 5.0, 6.3], "bonds_at_the_saddle": "C–H 1.39 Å", "log10_prefactor": 14.3}, {"step": "C2* + O* → CCO*", "times": "4", "rev-vdW-DF2": [2.17, 2.7, -15.2, -10.2, -6.7], "r²SCAN+rVV10": [2.36, 2.87, -17.0, -11.7, -8.0], "optB88-vdW": [2.22, 2.74, -15.7, -10.6, -7.0], "RPBE": [1.98, 2.7, -15.2, -10.2, -6.7], "bonds_at_the_saddle": "C–O 1.58 Å", "log10_prefactor": 13.5}, {"step": "CCO* → CO* + C*", "times": "4", "rev-vdW-DF2": [-0.3, 0.84, 4.9, 6.4, 7.5], "r²SCAN+rVV10": [-0.37, 0.89, 4.4, 6.1, 7.2], "optB88-vdW": [-0.3, 0.79, 5.4, 6.9, 7.9], "RPBE": [-0.23, 0.64, 7.0, 8.2, 9.1], "bonds_at_the_saddle": "C–C 1.78 Å", "log10_prefactor": 13.9}, {"step": "CH* → C* + H*", "times": "2", "rev-vdW-DF2": [-0.01, 1.11, 2.3, 4.2, 5.5], "r²SCAN+rVV10": [-0.03, 1.18, 1.5, 3.5, 4.9], "optB88-vdW": [0.04, 1.17, 1.6, 3.6, 5.0], "RPBE": [0.16, 1.24, 0.9, 3.0, 4.5], "bonds_at_the_saddle": "C–H 1.53 Å", "log10_prefactor": 13.9}, {"step": "C* + O* → CO*", "times": "6", "rev-vdW-DF2": [1.73, 2.56, -13.8, -9.0, -5.7], "r²SCAN+rVV10": [1.88, 2.79, -16.1, -11.0, -7.4], "optB88-vdW": [1.71, 2.54, -13.5, -8.8, -5.5], "RPBE": [1.4, 2.42, -12.3, -7.8, -4.7], "bonds_at_the_saddle": "C–O 1.88 Å", "log10_prefactor": 13.5}, {"step": "CO* → CO(g)", "times": "10", "rev-vdW-DF2": [1.97, 1.97, -4.7, -1.1, 1.4], "r²SCAN+rVV10": [2.17, 2.17, -6.7, -2.8, -0.1], "optB88-vdW": [1.91, 1.91, -4.0, -0.5, 1.8], "RPBE": [1.45, 1.45, 0.9, 3.5, 5.3], "log10_prefactor": 16.2}, {"step": "2 H* → H2*, with no saddle by assumption", "times": "5", "note": "Many starts of H2* fell apart as they relaxed on the learned potential PET-MAD, so the simulation lets it split and rejoin with no saddle, beside any path that has one. DFT didn't test that.", "reaction_energy_eV": {"rev-vdW-DF2": 1.01, "r²SCAN+rVV10": 1.13, "optB88-vdW": 0.99, "RPBE": 0.95}}, {"step": "H2* → H2(g)", "times": "5", "rev-vdW-DF2": [0.4, 0.4, 10.5, 11.1, 11.6], "r²SCAN+rVV10": [0.49, 0.49, 9.5, 10.3, 10.9], "optB88-vdW": [0.35, 0.35, 11.0, 11.6, 11.9], "RPBE": [0.21, 0.21, 12.6, 12.8, 13.0], "log10_prefactor": 14.7}, {"step": "Mo* → Mo(s)", "reaction_energy_eV": {"rev-vdW-DF2": -1.12, "r²SCAN+rVV10": -1.18, "optB88-vdW": -1.03, "RPBE": -0.99}}]}, {"dose": "O2", "sum": "5 O2(g) + 2 Cl* → Cl2(g) + 10 O*", "steps": [{"step": "O2(g) → O2*", "times": "5", "rev-vdW-DF2": [-1.65, 0.0, 5.2, 5.1, 5.1], "r²SCAN+rVV10": [-1.42, 0.0, 5.2, 5.1, 5.1], "optB88-vdW": [-1.7, 0.0, 5.2, 5.1, 5.1], "RPBE": [-1.24, 0.0, 5.2, 5.1, 5.1]}, {"step": "O2* → 2 O*, with no saddle by assumption", "times": "5", "note": "Many starts of O2* fell apart as they relaxed on the learned potential PET-MAD, so the simulation lets it split and rejoin with no saddle, beside any path that has one. DFT didn't test that.", "reaction_energy_eV": {"rev-vdW-DF2": -6.85, "r²SCAN+rVV10": -7.38, "optB88-vdW": -6.89, "RPBE": -6.29}}, {"step": "2 Cl* → Cl2(g)", "note": "No minimum was found for Cl2*, whose pieces stand for it.", "rev-vdW-DF2": [6.01, 6.01, -47.2, -36.2, -28.5], "r²SCAN+rVV10": [6.52, 6.52, -52.7, -40.7, -32.3], "optB88-vdW": [6.01, 6.01, -47.2, -36.2, -28.5], "RPBE": [5.07, 5.07, -37.2, -28.0, -21.5], "log10_prefactor": 16.6}]}]}, "competing_reactions": {"fastest_steps_of_each_reactant_and_ligand": {"MoCp2Cl2*": [{"step": "MoCp2Cl2* → Mo(cyclo[CCHCHCHCH])CpCl2* + H*", "note": "In DFT further bonds parted beyond its top.", "rev-vdW-DF2": [-3.82, 0.02, 13.0, 13.1, 13.1], "r²SCAN+rVV10": [-4.05, 0.02, 13.0, 13.1, 13.1], "optB88-vdW": [-3.72, 0.03, 13.0, 13.0, 13.0], "RPBE": [-3.12, 0.03, 13.0, 13.0, 13.0], "bonds_at_the_saddle": "C–H 1.42 Å", "log10_prefactor": 13.2}, {"step": "MoCp2Cl2* → MoCp2* + 2 Cl*, with no saddle by assumption", "note": "Many starts of MoCp2Cl2* fell apart as they relaxed on the learned potential PET-MAD, so the simulation lets it split and rejoin with no saddle, beside any path that has one. DFT didn't test that.", "reaction_energy_eV": {"rev-vdW-DF2": -3.55, "r²SCAN+rVV10": -3.77, "optB88-vdW": -3.45, "RPBE": -3.28}}, {"step": "MoCp2Cl2* → MoCpCl2* + (Cp)*", "values": "as above"}, {"step": "MoCp2Cl2* → MoCp2Cl2(g)", "rev-vdW-DF2": [3.28, 3.28, -18.5, -12.2, -7.8], "r²SCAN+rVV10": [3.61, 3.61, -22.1, -15.1, -10.3], "optB88-vdW": [3.09, 3.09, -16.6, -10.6, -6.4], "RPBE": [0.93, 0.93, 6.5, 8.5, 9.8], "log10_prefactor": 16.6}], "O2*": [{"step": "O2* → 2 O*", "rev-vdW-DF2": [-6.85, 0.08, 11.6, 11.7, 11.8], "r²SCAN+rVV10": [-7.38, 0.05, 11.9, 12.0, 12.1], "optB88-vdW": [-6.89, 0.08, 11.6, 11.8, 11.9], "RPBE": [-6.29, 0.14, 11.0, 11.2, 11.4], "bonds_at_the_saddle": "O–O 1.30 Å", "log10_prefactor": 12.4}, {"step": "O2* → O2(g)", "rev-vdW-DF2": [1.65, 1.65, -1.2, 1.7, 3.7], "r²SCAN+rVV10": [1.42, 1.42, 1.2, 3.7, 5.4], "optB88-vdW": [1.7, 1.7, -1.8, 1.2, 3.3], "RPBE": [1.24, 1.24, 3.1, 5.3, 6.8], "log10_prefactor": 16.2}], "H2*": [{"step": "H2* → 2 H*", "rev-vdW-DF2": [-1.01, 0.07, 12.9, 12.9, 13.0], "r²SCAN+rVV10": [-1.13, 0.05, 13.0, 13.1, 13.1], "optB88-vdW": [-0.99, 0.09, 12.7, 12.8, 12.8], "RPBE": [-0.95, 0.07, 12.9, 12.9, 12.9], "bonds_at_the_saddle": "H–H 1.02 Å", "log10_prefactor": 13.5}, {"step": "H2* → H2(g)", "values": "as above"}], "(Cp)*": [{"step": "(Cp)* → CHCHCHCHCH*", "values": "as above"}, {"step": "(Cp)* → cyclo[CCHCHCHCH]* + H*", "rev-vdW-DF2": [-0.31, 0.75, 6.2, 7.3, 8.2], "r²SCAN+rVV10": [-0.41, 0.75, 6.2, 7.4, 8.2], "optB88-vdW": [-0.29, 0.8, 5.7, 6.9, 7.8], "RPBE": [-0.27, 0.78, 5.9, 7.1, 8.0], "bonds_at_the_saddle": "C–H 1.51 Å", "log10_prefactor": 14.0}, {"step": "(Cp)* + O* → cyclo[CCHCHCHCH]* + OH*", "rev-vdW-DF2": [0.81, 1.51, -2.2, 0.4, 2.3], "r²SCAN+rVV10": [0.76, 1.51, -2.2, 0.4, 2.3], "optB88-vdW": [0.82, 1.55, -2.6, 0.1, 2.0], "RPBE": [0.83, 1.5, -2.1, 0.5, 2.4], "bonds_at_the_saddle": "C–H 1.58 Å, H–O 1.16 Å", "log10_prefactor": 13.7}]}, "the_precursor_alone": {"about": "One dose and purge of the precursor on the clean face at 400 °C, in rev-vdW-DF2's simulation.", "gases_given_off_less_taken_up_per_nm2": {"H2(g)": 5.6, "MoCp2Cl2(g)": -1.1}, "left_on_each_nm2": {"C2*": 5.2, "Cl*": 2.2, "C*": 0.76}, "one_of_its_routes": "MoCp2Cl2(g) → Mo(s) + 5 H2(g) + 5 C2* + 2 Cl*", "steps": [{"step": "MoCp2Cl2(g) → MoCp2Cl2*", "values": "as above"}, {"step": "MoCp2Cl2* → MoCp2* + 2 Cl*, with no saddle by assumption", "values": "as above"}, {"step": "MoCp2* → Mo(Cp)* + (Cp)*", "rev-vdW-DF2": [-0.1, 0.43, 8.1, 9.0, 9.7], "r²SCAN+rVV10": [-0.09, 0.48, 7.5, 8.6, 9.3], "optB88-vdW": [-0.06, 0.29, 9.6, 10.3, 10.8], "RPBE": [0.15, 0.16, 11.0, 11.4, 11.8], "bonds_at_the_saddle": "Mo–C 3.42 Å", "log10_prefactor": 12.8}, {"step": "Mo(Cp)* → Mo* + (Cp)*", "values": "as above"}, {"step": "(Cp)* → CHCHCHCHCH*", "times": "2", "values": "as above"}, {"step": "CHCHCHCHCH* → CHCHCCHCH* + H*", "times": "2", "values": "as above"}, {"step": "CHCHCCHCH* → CHCHCCH* + CH*", "times": "2", "rev-vdW-DF2": [-0.7, 0.56, 7.8, 8.7, 9.4], "r²SCAN+rVV10": [-0.83, 0.51, 8.3, 9.2, 9.8], "optB88-vdW": [-0.64, 0.67, 6.5, 7.7, 8.6], "RPBE": [-0.72, 0.61, 7.2, 8.2, 9.0], "bonds_at_the_saddle": "C–C 1.90 Å", "log10_prefactor": 13.6}, {"step": "CHCHCCH* → C2H2* + CHC*", "times": "2", "rev-vdW-DF2": [-0.95, 0.41, 8.9, 9.6, 10.1], "r²SCAN+rVV10": [-1.09, 0.4, 9.0, 9.7, 10.2], "optB88-vdW": [-0.95, 0.46, 8.4, 9.2, 9.8], "RPBE": [-0.97, 0.46, 8.4, 9.2, 9.8], "bonds_at_the_saddle": "C–C 1.85 Å", "log10_prefactor": 13.2}, {"step": "C2H2* → CHC* + H*", "times": "2", "values": "as above"}, {"step": "CHC* → C2* + H*", "times": "4", "values": "as above"}, {"step": "CH* → C* + H*", "times": "2", "values": "as above"}, {"step": "2 C* → C2*", "rev-vdW-DF2": [-0.13, 1.65, -4.3, -1.3, 0.9], "r²SCAN+rVV10": [-0.1, 1.72, -5.0, -1.9, 0.4], "optB88-vdW": [-0.21, 1.57, -3.5, -0.6, 1.4], "RPBE": [-0.35, 1.39, -1.5, 1.1, 2.8], "bonds_at_the_saddle": "C–C 2.06 Å", "log10_prefactor": 13.2}, {"step": "2 H* → H2*, with no saddle by assumption", "times": "5", "values": "as above"}, {"step": "H2* → H2(g)", "times": "5", "values": "as above"}, {"step": "Mo* → Mo(s)", "values": "as above"}]}, "by_thermodynamics": {"about": "Each reactant's most favourable overall reaction by itself or with the film, whatever its rate, among the calculated solids and this network's gases, by rev-vdW-DF2's free energy at 300 °C.", "MoCp2Cl2": {"reaction": "20 Mo(s) + MoCp2Cl2(g) → MoCl2(s) + 10 Mo2C(s) + 5 H2(g)", "electronic energy, and free energy at 200, 300 and 400 °C with each gas at 1 bar, in eV": {"rev-vdW-DF2": [-7.6, -10.96, -11.37, -11.82], "r²SCAN+rVV10": [-6.67, -10.02, -10.44, -10.88], "optB88-vdW": [-7.22, -10.58, -10.99, -11.44], "RPBE": [-4.58, -7.94, -8.35, -8.8]}, "agreement": "The functionals agree on the sign at 300 °C, where they differ by up to 3.02 eV, or 29% of its mean size."}, "O2": {"reaction": "Mo(s) + O2(g) → MoO2(s)", "electronic energy, and free energy at 200, 300 and 400 °C with each gas at 1 bar, in eV": {"rev-vdW-DF2": [-6.27, -5.32, -5.13, -4.94], "r²SCAN+rVV10": [-6.48, -5.53, -5.34, -5.15], "optB88-vdW": [-6.56, -5.61, -5.42, -5.23], "RPBE": [-5.19, -4.23, -4.04, -3.86]}, "agreement": "The functionals agree on the sign at 300 °C, where they differ by up to 1.38 eV, or 28% of its mean size."}, "H2": "none"}, "decomposition_in_the_gas": {"method": "Single points in Gaussian bases in our DFT code, on PBE0-D3(BJ) structures, for the single steps that a search with the learned potential OrbMol-v2 found likeliest. Saddles have transition-state theory's rates, and bonds that break without one a ceiling, from rejoining at every collision. The rates are for 10 Pa of the vapour in 100 Pa of N2, and are forward ones alone, so less is lost where the products rejoin. Surfaces, chains and routes of several steps aren't counted, and can be far faster. Against 5 measured rates of silanes' and aluminium alkyls' eliminations at high pressure, the rates were off by a mean factor of 18.1 in ωB97M-V, 19.8 in PBE0-D3(BJ) and 86.0 in r²SCAN-D4. As free-energy barriers, in ωB97M-V, 8 differences between them of over 0.2 eV (0.68 on average) were 29% off, and 100% had the right sign. So ωB97M-V missed our pass mark (tenfold, with differences under 50% off and 85% right in sign). No transition metal's rate was checked, nor the slowing at low pressure. These rates aren't in the simulation.", "MoCp2Cl2": {"fastest_at_400_°C": "MoCp2Cl2 → MoCpCl2 + Cp", "doubts": ["Some of these results are doubtful; see the notes after them."], "log10 of a ceiling on the calculated channels' forward rate per second at 200, 300 and 400 °C": {"ωB97M-V": [-5.4, -0.6, 2.7], "PBE0-D3(BJ)": [-4.4, 0.2, 3.4], "r²SCAN-D4": [-3.2, 1.2, 4.1], "ωB97M(2)": [-11.5, -5.7, -1.6], "CCSD(T)": [-9.3, -3.8, 0.0]}, "notes_on_the_results": {"doubts": ["The fastest channel, MoCp2Cl2 → MoCpCl2 + Cp, needs a change of spin, so its real rate may be lower by many powers of ten.", "ωB97M-V's energy of MoCp2Cl2 → MoCpCl2 + Cp is 35 kJ/mol below CCSD(T)'s 307 (both electronic), so the main value is unsure.", "The energy of MoCp2Cl2 → MoCpCl2 + Cp by ωB97M(2) lies 56 kJ/mol outside the other functionals' 252 to 272 (all electronic). Either side may be wrong."]}}, "O2": {"fastest_at_400_°C": "O2 → 2 O", "log10 of a ceiling on the calculated channels' forward rate per second at 200, 300 and 400 °C": {"ωB97M-V": [-48.3, -38.7, -32.0], "PBE0-D3(BJ)": [-49.1, -39.4, -32.5], "r²SCAN-D4": [-51.4, -41.2, -34.1], "ωB97M(2)": [-47.9, -38.4, -31.7], "CCSD(T)": [-45.8, -36.6, -30.2]}}, "H2": {"fastest_at_400_°C": "H2 → 2 H", "log10 of a ceiling on the calculated channels' forward rate per second at 200, 300 and 400 °C": {"ωB97M-V": [-39.8, -31.6, -25.8], "PBE0-D3(BJ)": [-38.0, -30.1, -24.5], "r²SCAN-D4": [-39.4, -31.3, -25.6], "ωB97M(2)": [-39.8, -31.6, -25.8], "CCSD(T)": [-40.2, -31.9, -26.1]}}}}, "simulated_growth": {"about": "Simulated every 25 °C. Growth is the metal's atoms a nm² in the last cycle, and counts from 0.15. It's unlimited, as in chemical vapour deposition, if it's over 30 or if a dose of the precursor by itself still deposits over a quarter as much after 200 to 1,900 s of it, on the shared steps, which lack any traps or routes that this cycle's add. That deposit may then still be changing, by tenfold or more. What one reactant deposits otherwise is named at about that share, and etching is a net loss of the metal. Such rates assume an endless supply of gas. Self-limited growth needn't be saturated, since the cycle may clear the residues that stop a reactant by itself. A window is where growth is self-limited, the metal's share of the deposit is within 9 at.% of the film's, the precursor doesn't go on depositing with its residues, and no foreign solid is named. One is named only if it's favoured at the end of every dose (in unlimited growth, of the precursor's), among the elements and the incomplete set of compounds, nearly all binary, that were calculated. The face also has to hold over one atom a nm² of each of its foreign elements, even if only in whole ligands, so a solid may be favoured within a window too. Of several, the one that gains most for each of its atoms is named, though another may be more stable. Wherever growth passed those tests as self-limited, up to five cycles were also run with the precursor's dose 100 times as long, and likewise with that of any co-reactant with Al or Zn. The precursor's part of a deposit is its metal, and that co-reactant's is all the rest. Unless that part was then under 4.5 atoms a nm², or under 7.5 times the usual growth, whole runs followed with the dose 10 and 100 times as long, and one that swings gives its mean. A rise from one length to the next is steep if each usual dose's length adds over 0.15 atoms a nm², and over a quarter of the usual growth. Growth doesn't count as self-limited where that part passes 45 atoms a nm² (80 for the precursor on a metal, with a co-reactant of Si or B, or with one of Al or Zn where the precursor alone deposits under 0.15) with or after a steep rise, even if it then levels off. Where the hundredfold dose gave under 45, but over 13.5 and over 22.5 times the usual growth, a dose 1,000 times as long was run too, which counts only if its own rise is steep. All those runs start from the clean face, which a longer dose can poison sooner, so a rise can be missed. The amounts are given up to 400 °C, and not for the further runs. All four functionals put every checked deposition from a halide, a carbonyl or RuO4 too far uphill, by about half of its enthalpy's mean size, so a lack of growth, or etching, may be false even where they agree.", "doubt": "As the precursor lands, a ligand already lets go of much of its hold on the metal, so its binding includes that, and its first barriers aren't those of the whole molecule. Whether a search finds such a form is partly chance, and can make similar precursors' binding differ by over 2 eV. The precursor's carbon has no sink in the model's main runs, so any that stays shuts the face, and limits the growth by assumption. A lack of deposition by the precursor alone, or a window's upper end, is therefore no sign that it's stable. In the other limit, if its carbon can also become graphite with no barrier, which may be too easy, the precursor alone first goes on depositing at 400 °C in rev-vdW-DF2. Only bare C atoms and chains become graphite, so any other fragments can jam the face, and delay that by over 100 K. Near or below the simulated amounts of O*, DFT's layers rebuild the face or react, so their saturation is unsure, and a real face may go on reacting.", "rev-vdW-DF2": {"outcomes": {"50 to 175 °C": "no growth of Mo, with solid C favoured", "200 to 225 °C": "no growth of Mo, with solid MoO2 favoured", "250 to 275 °C": "no growth of Mo, with solid C favoured", "300 to 425 °C": "no growth of Mo, with solid MoO2 favoured", "450 to 550 °C": "no growth of Mo", "575 to 650 °C": "self-limited growth"}, "°C": [100, 150, 200, 250, 300, 350, 400], "Mo in a cycle": [0, 0, 0, 0, 0, 0, 0], "Mo from the precursor alone, with no sink for its carbon": [0, 0, 0, 0, 0, 0, 0], "Mo from the precursor alone, if its residues can form solids, and its carbon graphite, with no barrier": [0, 0.0066, 0.015, 0, 0.0098, 0.058, 0.26], "C left in broken ligands by its first dose": [11, 12, 12, 12, 12, 11, 11], "at_400_°C_where_the_cycles_give_no_growth": {"left_on_each_nm2": {"O*": 14}}}, "r²SCAN+rVV10": {"outcomes": {"50 to 275 °C": "no growth of Mo, with solid C favoured", "300 to 425 °C": "no growth of Mo, with solid MoO2 favoured", "450 to 625 °C": "no growth of Mo", "650 °C": "self-limited growth"}, "°C": [100, 150, 200, 250, 300, 350, 400], "Mo in a cycle": [0, 0, 0, 0, 0, 0, 0], "Mo from the precursor alone, with no sink for its carbon": [0, 0, 0, 0, 0, 0, 0], "Mo from the precursor alone, if its residues can form solids, and its carbon graphite, with no barrier": [0.015, 0, 0.018, 0.13, 2.2, 16, 49], "C left in broken ligands by its first dose": [12, 12, 12, 12, 12, 12, 11], "at_400_°C_where_the_cycles_give_no_growth": {"left_on_each_nm2": {"O*": 14}}}, "optB88-vdW": {"outcomes": {"50 to 175 °C": "no growth of Mo, with solid C favoured", "200 to 500 °C": "no growth of Mo, with solid MoO2 favoured", "525 to 550 °C": "no growth of Mo", "575 to 650 °C": "self-limited growth"}, "°C": [100, 150, 200, 250, 300, 350, 400], "Mo in a cycle": [0, 0, 0, 0, 0, 0, 0], "Mo from the precursor alone, with no sink for its carbon": [0, 0, 0, 0, 0, 0, 0], "Mo from the precursor alone, if its residues can form solids, and its carbon graphite, with no barrier": [0.011, 0, 0.01, 0, 0.0076, 0.042, 0.18], "C left in broken ligands by its first dose": [11, 12, 12, 11, 11, 11, 11], "at_400_°C_where_the_cycles_give_no_growth": {"left_on_each_nm2": {"O*": 14}}}, "RPBE": {"outcomes": {"50 to 175 °C": "no growth of Mo, with solid C favoured", "200 to 375 °C": "no growth of Mo, with solid Mo4O11 favoured", "400 to 650 °C": "no growth of Mo"}, "°C": [100, 150, 200, 250, 300, 350, 400], "Mo in a cycle": [0, 0, 0, 0, 0, 0, 0], "Mo from the precursor alone, with no sink for its carbon": [0, 0, 0, 0, 0, 0, 0], "Mo from the precursor alone, if its residues can form solids, and its carbon graphite, with no barrier": [0, 0, 0, 0, 0, 0.0073, 0.057], "C left in broken ligands by its first dose": [10, 9.9, 10, 9.6, 9.0, 9.0, 9.2], "at_400_°C_where_the_cycles_give_no_growth": {"left_on_each_nm2": {"O*": 14}}}, "rev-vdW-DF2, if every adsorbate crowds every other": {"50 to 225 °C": "no growth of Mo, with solid C favoured", "250 to 650 °C": "no growth of Mo, with solid MoO2 favoured"}, "rev-vdW-DF2, if a metal atom can join or leave the film with one halogen, as at a kink": {"50 to 175 °C": "no growth of Mo, with solid C favoured", "200 °C": "no growth of Mo, with solid MoO2 favoured", "225 to 275 °C": "no growth of Mo, with solid C favoured", "300 to 425 °C": "no growth of Mo, with solid MoO2 favoured", "450 to 550 °C": "no growth of Mo", "575 to 650 °C": "self-limited growth"}}, "one_simulated_cycle": {"about": "Cycle 3 of rev-vdW-DF2's simulation at 575 °C, on each nm². Only the largest amounts are given.", "doses": [{"dose": "MoCp2Cl2", "gases_given_off_less_taken_up": {"CO(g)": 2.9, "H2(g)": 1.5, "MoCp2Cl2(g)": -0.3, "MoO2Cl2(g)": 0.059, "HCl(g)": 0.017, "MoOCl3(g)": 0.009}, "left_after_its_purge": {"O*": 11, "Cl*": 0.43}}, {"dose": "O2", "gases_given_off_less_taken_up": {"O2(g)": -1.8, "Cl2(g)": 0.22, "CO(g)": 0.029}, "left_after_its_purge": {"O*": 15}}, {"dose": "H2", "gases_given_off_less_taken_up": {"H2(g)": -0.55, "H2O(g)": 0.55}, "left_after_its_purge": {"O*": 14}}]}, "simulated_window_up_to_400_°C": {"rev-vdW-DF2": "none", "r²SCAN+rVV10": "none", "optB88-vdW": "none", "RPBE": "none", "agreement": "No functional has one.", "rev-vdW-DF2, if every adsorbate crowds every other": "none", "rev-vdW-DF2, if the steps whose tops weren't found have no barrier": "none", "rev-vdW-DF2, if a metal atom can join or leave the film with one halogen, as at a kink": "none", "solids_within_a_cycle": "At 575 °C rev-vdW-DF2 favours solid C after MoCp2Cl2, by 0.41 eV an atom; and MoO2 after O2, by 1.37 eV an atom. The model keeps such atoms on top, for another dose to remove, so a real film may be less pure, or that solid."}}